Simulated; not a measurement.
{"formula": "Cs3Y2(NH2)9", "space_group": "R-3c", "property": "refractive index and optical absorption", "method": {"name": "r²SCAN by independent particles, moved to HSE06's gap, without excitons, local fields, phonons or spin–orbit coupling", "program": "dft", "known_error": "In our tests on 54 crystals with direct gaps over 1.2 eV, it missed the refractive index measured below the gap by 3% on average, while Abbe numbers were about a quarter too high, and absorption near the edge was often only half the measured."}, "notes": ["The remaining notes are on the crystal's structure and ground state.", "The gap in r²SCAN is typically 20 to 30% too narrow, by our tests."], "structure": {"cell": {"a": 12.232, "c": 18.064}, "sites": [["Cs", "18e", 0.3586, 0, 0.25], ["Y", "12c", 0, 0, 0.1537], ["N", "18e", 0.8564, 0, 0.25], ["N", "36f", 0.0068, 0.163, 0.4152], ["H", "36f", -0.0051, 0.2388, 0.4088], ["H", "36f", 0.0495, 0.1748, 0.4653], ["H", "36f", 0.0732, 0.2319, 0.7604]], "relaxed_in": "r²SCAN", "starting_structure": "a calculated one from the Materials Project"}, "values": {"refractive_index_at_long_wavelengths": 1.71, "electronic_permittivity": 2.91, "refractive_index_at_589_nm": 1.74, "refractive_index_at_589_nm_by_polarisation": {"across c": 1.74, "along c": 1.73}, "birefringence_at_long_wavelengths": 0.007, "birefringence_at_589_nm": 0.007, "abbe_number": 33, "onset_of_direct_absorption_at_1_per_μm_eV": 4.38, "onset_above_band_gap_eV": 0.23, "onset_of_direct_absorption_at_10_per_μm_eV": 5.53, "direct_absorption_at_589_nm_per_μm": 0, "efficiency_of_an_ideal_solar_cell_0.5_μm_thick_by_direct_absorption_percent": 0.0}, "ground_state": {"method": "r²SCAN", "program": "dft", "energy_above_hull_meV_per_atom": 0, "magnetic_order": "none"}, "notes_on_the_results": {"notes": ["Every transition is moved up by 0.81 eV, which makes the least direct gap 4.15 eV, as in HSE06. That is also its band gap.", "The transition across r²SCAN's least direct gap, at Γ, is weak: its Kane energy 2|p|²/m is 0.77 eV, as a mean over polarisations (0.00 across c and 2.3 along c). The first transition at that point whose mean Kane energy is 1 eV or more lies 0.50 eV higher.", "Some polarisation reaches 1 per μm at 4.18 eV, and at 4.65 eV all of them do, a spread of 0.47 eV. By axis, it is first reached at 4.65 eV across c and 4.18 eV along c.", "Up to 11 eV, the mean ε₂, smoothed, has peaks of 2.9 at 6.6 eV, 2.4 at 7.8 eV and 2.2 at 9.0 eV.", "The onsets share the error of HSE06's gap. In our tests on crystals other than halides to which it gave 4 to 6 eV, HSE06 missed 14 measured band gaps by 0.4 eV on average, nearly always too narrow, and 28 edges of absorption by as much, either way."]}, "run_times": {"this_property": ["HSE06 single point with band energies (64 atoms, 9 k-points, bands at 3 k-points): 44 s on 16 vCPUs (AMD EPYC).", "r²SCAN single point with independent-particle optics, 2 runs (64 atoms, 3×3×3 k-mesh): 27 s (1 k-point for the optics, 115 empty bands) and 7.6 min (194 empty bands) on 16 vCPUs (AMD EPYC).", "Together these used 2.3 vCPU-hours."]}}